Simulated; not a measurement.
{"formula": "Ti4Rh5Cu", "space_group": "P4/mmm", "property": "optical response and colour of a metal", "method": {"name": "r²SCAN", "program": "dft", "known_error": "In our tests on 21 metals, its reflectance near 633 nm missed the measured one by 4 percentage points in the median, but by 19 to 28 in copper, TiN and AuAl₂, and in an earlier test by 38 in VN."}, "notes": ["The spectrum is that of independent particles, without local fields or spin–orbit coupling. The free electrons' damping isn't calculated, but taken as 0.1 eV. The transitions between bands are smeared by 0.1 eV, and their lifetimes, which would smooth peaks and dips, are left out.", "A reflectance is a flat surface's at normal incidence, and the colour is that of its mirror reflection in daylight. They and ε are means over polarisations. The film is free-standing and has that mean ε, and the sunlight is AM1.5G. The sphere is far smaller than the wavelength, and a value for a range is a mean over photon energy. The dip is the lowest clear local minimum from 390 to 750 nm, and its place is only rough.", "The lowest plasmon is taken as the first energy at which ε₁ rises through zero with an ε₂ under 2, or under 5 if that zero is sharp. The strongest peak of energy loss can lie far higher. Over 8 eV ε₁ often grazes zero, so the plasmon can be many eV wide, and another zero could have counted. Its energy hasn't been tested against measurement."], "values": {"unscreened_plasma_energy_of_free_electrons_eV": 3.83, "least_unscreened_plasma_energy_over_polarisations_eV": 2.01, "polarisation_of_plasmon_and_onset": "across c", "lowest_plasmon_eV": 11.14, "interband_onset_eV": null, "reflectance_percent": {"450 nm": 52, "550 nm": 50, "633 nm": 51, "650 nm": 50}, "permittivity_at_633_nm": {"ε1": 10, "ε2": 22}, "dip_in_reflectance": {"wavelength_nm": 700, "reflectance_percent": 50}, "interband_ε2": {"0.5 eV": 51, "0.75 eV": 39, "1 eV": 33, "1.25 eV": 26, "1.5 eV": 22, "2 eV": 22, "3 eV": 24, "5 eV": 12}, "colour_CIELAB": {"L*": 76, "a*": 1, "b*": -2, "C*": 2}, "sunlight_absorbed_by_an_opaque_piece_percent": 44, "daylight_through_a_10_nm_film_percent": 19, "width_of_hyperbolic_range_eV": 0.0, "absorption_of_a_small_sphere_in_water_um2_per_um3": {"400 to 700 nm": 8.8, "700 to 1350 nm": 5.2}, "mean_interband_ε2_from_800_to_2500_nm": 33}, "structure": {"cell": {"a": 3.127, "c": 14.641}, "sites": [["Ti", "2g", 0, 0, 0.1033], ["Ti", "2g", 0, 0, 0.3148], ["Rh", "1c", 0.5, 0.5, 0], ["Rh", "2h", 0.5, 0.5, 0.2037], ["Rh", "2h", 0.5, 0.5, 0.4019], ["Cu", "1b", 0, 0, 0.5]], "relaxed_in": "r²SCAN", "starting_structure": "a calculated one from the Alexandria database"}, "ground_state": {"method": "r²SCAN", "program": "dft", "energy_above_hull_meV_per_atom": 32, "magnetic_order": "none"}, "notes_on_the_results": {"notes": ["The free electrons' plasma energy is 3.83 eV (4.5 across c and 2.0 along c). The plasmon is given for light polarised across c, where the crystal conducts best. That polarisation's ε₁ first rises through zero at 1.08 eV, but with an ε₂ of 26 that is too damped to count as a plasmon. The lowest zero that is sharp, or has little loss, is the plasmon at 11.14 eV.", "Up to 8 eV, the mean ε₂ of the transitions between bands has a local peak of 28 at 3.4 eV. For light polarised across c, the ε₂ of the transitions between bands is already over 1 at 0.3 eV, the lowest energy that is looked at, so no onset is given. A clear window, in which it stays under 1 just above the plasmon, is looked for only where the plasmon lies under 5 eV.", "At 633 nm, depending on the polarisation, it reflects 49% across c and 54% along c, a contrast of 5 points.", "The absorption of a small sphere of it in water has no strong, clear peak between 0.5 and 5 eV, but rises to 42 μm² per μm³ by 5 eV. The sphere's plasmon needs ε₁ near −3.5 and a small ε₂.", "From 0.31 eV to 0.93 eV, ε₁ is negative for one polarisation and positive for another, and that is the widest of several such stretches. But to count as hyperbolic it has to be larger in size than ε₂ in both, and no such range is 0.05 eV wide. Within that stretch it comes nearest at 0.68 eV, where ε is −33 + 37i across c and 28 + 58i along c."]}, "run_times": {"this_property": ["r²SCAN single point with independent-particle optics (10 atoms, 392 k-points, 172 bands, k·p interpolation between the k-points): 2.6 min on 4 vCPUs (AMD EPYC)."]}}